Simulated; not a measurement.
{"formula": "Ag5SbS4", "space_group": "Cmc2_1", "property": "relaxed structure and ground state", "method": {"name": "vdW-DF2", "program": "VASP 6.6.1", "in_general": "The crystal is relaxed with density functional theory in VASP, a plane-wave PAW code, using vdW-DF2, a nonlocal van der Waals functional, with spin. DFT starts from a learned potential's guess (PET-MAD or PET-OMat) where that lies near the starting structure, and from the starting structure too where the guess goes far. A few collinear magnetic orders are tried wherever a moment survives, and the relaxation keeps the starting symmetry unless such an order lowers it. All this is at 0 K, for perfectly ordered crystals, without zero-point energy, spin–orbit coupling or a Hubbard U. VASP gives the energies, forces and stresses, and our own optimiser moves the atoms and the cell, with the stress corrected for the finite cutoff."}, "structure": {"cell": {"a": 7.987, "b": 13.012, "c": 9.711}, "sites": [["Ag", "4a", 0, 0.1371, 0], ["Ag", "8b", 0.2033, 0.0722, 0.3459], ["Ag", "8b", 0.1881, 0.3878, 0.1674], ["Sb", "4a", 0, 0.3265, 0.5429], ["S", "4a", 0, 0.0099, 0.6704], ["S", "4a", 0, 0.4804, 0.979], ["S", "8b", 0.2356, 0.2748, 0.386]], "relaxed_in": "vdW-DF2", "starting_structure": "a measured one from the Crystallography Open Database", "before_relaxation": {"space_group": "Cmc2_1", "cell": {"a": 7.833, "b": 12.458, "c": 8.527}, "sites": [["Ag", "4a", 0, 0.1451, 0], ["Ag", "8b", 0.1861, 0.0648, 0.3393], ["Ag", "8b", 0.1856, 0.3769, 0.1554], ["Sb", "4a", 0, 0.3309, 0.5687], ["S", "4a", 0, 0.0276, 0.6461], ["S", "4a", 0, 0.4858, 0.964], ["S", "8b", 0.2294, 0.267, 0.4008]]}}, "values": {"volume_Å3_per_atom": 25.23, "density_g_per_cm3": 5.2, "formation_energy_eV_per_atom": -0.19, "band_gap_eV": 0.71, "least_direct_gap_eV": 0.73, "magnetic_order": "none"}, "measured": ["Measured at an unlisted temperature: a = 7.833 Å, b = 12.458 Å and c = 8.527 Å (Leitl et al., Mineralogical Magazine, 2009; COD 9013429). The relaxed volume is 21.3% larger. In the measured cell, the relaxed fractional coordinates put every atom within 0.30 Å of its measured place. One Ag atom's 3 nearest S in the measured crystal lie at a mean of 2.52 Å, and in the relaxed one the same atoms lie at a mean of 2.61 Å. Either the calculation or the measurement may be at fault, since published coordinates are often much less sure than the cell."], "notes_on_the_results": {"notes": ["Relaxed Ag₅SbS₄: space group Cmc2_1, 20 atoms in the primitive cell, 25.23 Å³ per atom, 5.20 g/cm³", "Neighbours: Ag1 has 3 S (1 at 2.53 and 2 at 2.65 Å) [AgS₃ trigonal plane]. Ag2 and Ag3 have 3 S at 2.58 to 2.82 Å and 3 Ag at 3.00 to 3.28 Å. Sb has 3 S (2 at 2.51 and 1 at 2.59 Å) [SbS₃ trigonal pyramid]. S1 has 5 Ag (1 at 2.53, 2 at 2.58 and 2 at 2.82 Å). S2 has 1 Sb at 2.59 Å and 4 Ag (2 at 2.66 and 2 at 2.79 Å). S3 has 1 Sb at 2.51 Å and 3 Ag (1 at 2.61, 1 at 2.65 and 1 at 2.68 Å). The shortest Ag–Sb distance is 3.93 Å.", "Formation energy: −0.190 eV per atom, from fcc Ag (space group Fm-3m), rhombohedral Sb (space group R-3m) and orthorhombic S₈ (space group Fddd).", "Magnetism: no moments survive from a start with parallel spins.", "Band gap (vdW-DF2): 0.71 eV, indirect, from a point near k = (0, 0.35, 0) to Γ. At their nearest, the two edges' k-points lie 0.17 Å⁻¹ apart. The least direct gap is 0.73 eV, at Γ. Here k is in the reciprocal axes of the conventional cell."]}, "run_times": {"this_calculation": ["VASP, vdW-DF2 single point, 3 runs (20 atoms): from 88 s (16 k-points, spin-polarised, light settings) to 3.2 min (64 k-points) on 32 vCPUs (AMD EPYC), summing to 7.0 min.", "The learned potential PET-OMat, finite-difference Hessian to precondition DFT's relaxation, 2 runs (20 atoms): 8 to 9 s each on 4 vCPUs (Intel Xeon).", "VASP, vdW-DF2 relaxation, 2 runs (20 atoms, 3×3×3 k-mesh): 4.1 min (3 steps) and 9.9 min (8 steps) on 32 vCPUs (AMD EPYC).", "VASP, vdW-DF2 single point with band energies (20 atoms, 48 k-points, bands at 106 k-points): 11 min on 32 vCPUs (AMD EPYC).", "Together these used 17 vCPU-hours."]}}